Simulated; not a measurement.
{"formula": "C14H15Br2NO", "space_group": "P-1", "property": "refractive index and optical absorption", "method": {"name": "r²SCAN+rVV10 by independent particles, moved to HSE06's gap, without excitons, local fields, phonons or spin–orbit coupling", "program": "dft", "known_error": "In our tests on three crystals of molecules or rare-gas atoms the refractive index was 6 to 9% too high, partly because their relaxed cells are denser than the measured ones."}, "notes": ["Local fields, which are strong in a molecule or a molecular ion, would lower the index most along its bonds, and can halve the birefringence, though they hardly changed a carbonate's.", "The onsets rest on HSE06's gap, which is too narrow in such crystals, and leave out excitons, which lower a real edge and so take back much of that error, or reverse it. In our two tests, that gap lay 0.3 and 0.4 eV above the measured edge of absorption.", "Coordinates of k are in the reciprocal axes of the conventional cell.", "The remaining notes are on the crystal's structure and ground state.", "In a crystal of molecules, the gap in r²SCAN+rVV10 was typically 35 to 45% narrower than by G₀W₀ in our tests."], "structure": {"cell": {"a": 5.501, "b": 8.421, "c": 14.466, "alpha": 89.22, "beta": 85.65, "gamma": 74.1}, "sites": [["C", "2i", 0.0116, 0.4674, 0.3424], ["C", "2i", 0.0125, 0.3077, 0.7816], ["C", "2i", 0.0391, 0.6428, 0.3184], ["C", "2i", 0.0611, 0.2327, 0.9699], ["C", "2i", 0.1156, 0.0859, 0.5912], ["C", "2i", 0.1626, 0.6614, 0.0559], ["C", "2i", 0.1795, 0.6259, 0.1495], ["C", "2i", 0.1923, 0.9643, 0.6698], ["C", "2i", 0.2281, 0.5026, 0.592], ["C", "2i", 0.2394, 0.2032, 0.8114], ["C", "2i", 0.2605, 0.1667, 0.9054], ["C", "2i", 0.2828, 0.3255, 0.56], ["C", "2i", 0.4493, 0.9583, 0.7047], ["C", "2i", 0.4669, 0.1215, 0.7471], ["H", "2i", -0.0016, 0.6003, 0.7202], ["H", "2i", 0.0772, 0.9083, 0.4263], ["H", "2i", 0.0464, -0.0081, 0.7276], ["H", "2i", 0.1776, 0.3978, 0.3766], ["H", "2i", 0.1986, 0.8421, 0.6432], ["H", "2i", 0.2103, 0.5847, 0.5324], ["H", "2i", 0.2339, 0.646, 0.3267], ["H", "2i", 0.2459, 0.0446, 0.5302], ["H", "2i", 0.3175, 0.6086, 0.0053], ["H", "2i", 0.3922, 0.5171, 0.6258], ["H", "2i", 0.3671, 0.905, 0.2124], ["H", "2i", 0.436, 0.0858, 0.927], ["H", "2i", 0.4036, 0.0797, 0.3522], ["H", "2i", 0.491, 0.8627, 0.7578], ["H", "2i", 0.4996, 0.2053, 0.6927], ["O", "2i", 0.4457, 0.2558, 0.5], ["N", "2i", 0.1247, 0.2529, 0.6102], ["Br", "2i", 0.0921, 0.1772, 0.0971], ["Br", "2i", 0.4888, 0.4724, 0.1795]], "relaxed_in": "r²SCAN+rVV10", "starting_structure": "a measured one from the Crystallography Open Database"}, "values": {"refractive_index_at_long_wavelengths": 1.76, "electronic_permittivity": 3.1, "refractive_index_at_589_nm": 1.8, "refractive_index_at_589_nm_by_polarisation": {"at 25° from b": 1.63, "at 44° from a": 1.86, "at 23° from c": 1.89}, "birefringence_at_long_wavelengths": 0.233, "birefringence_at_589_nm": 0.261, "abbe_number": 31, "onset_of_direct_absorption_at_1_per_μm_eV": 4.93, "onset_above_band_gap_eV": 0.15, "onset_of_direct_absorption_at_10_per_μm_eV": 5.15, "direct_absorption_at_589_nm_per_μm": 0, "efficiency_of_an_ideal_solar_cell_0.5_μm_thick_by_direct_absorption_percent": 0.0}, "ground_state": {"method": "r²SCAN+rVV10", "program": "dft", "energy_above_hull_meV_per_atom": 197, "magnetic_order": "none"}, "notes_on_the_results": {"notes": ["Every transition is moved up by 0.95 eV, which makes the least direct gap 4.85 eV, as in HSE06. The band gap in HSE06 is 4.77 eV, and without phonons nothing is absorbed between the two.", "The transition across r²SCAN+rVV10's least direct gap, at a point near k = (−0.01, 0.27, 0.46), is weak: its Kane energy 2|p|²/m is 0.08 eV, as a mean over polarisations. The first transition at that point whose mean Kane energy is 1 eV or more lies 0.96 eV higher.", "Some polarisation reaches 1 per μm at 4.86 eV, and at 5.29 eV all of them do, a spread of 0.43 eV. The first polarisation lies at 41° from a and the last at 23° from b, 86° apart.", "Up to 12 eV, the mean ε₂, smoothed by 0.1 eV, has peaks of 3.8 at 5.8 eV, 1.5 at 6.8 eV and 2.8 at 10.2 eV."]}, "run_times": {"this_property": ["HSE06 single point with band energies (66 atoms, 12 k-points, bands at 7 k-points): 29 s on 32 vCPUs (Intel Xeon).", "r²SCAN+rVV10 single point with independent-particle optics (66 atoms, 30 k-points, 253 bands, k·p interpolation between the k-points): 99 s on 16 vCPUs (Intel Xeon).", "r²SCAN+rVV10 single point with independent-particle optics (66 atoms, 30 k-points, 1 k-point for the optics, 99 empty bands): 44 s on 16 vCPUs (Intel Xeon).", "Together these used 54 vCPU-minutes."]}}